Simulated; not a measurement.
{"material": "amorphous GaScO₃ on 4H-SiC", "family": "amorphous insulators on GaN and silicon carbide", "design": {"channel": "4H-SiC", "host": "Ga", "guest": "Sc", "share": 0.5, "nitrogen": 0}, "what": "one periodic stack of amorphous GaScO₃ and 4H-SiC(0001), with two interfaces", "formula": "Ga21Sc21C120H24O75Si120", "method": "Quenched from the melt with the learned potential PET-MAD, and partly relaxed in r²SCAN with the channel's inner planes held. The barriers use this stack's line-up, HSE06 edges for the channel, and dielectric-dependent PBE0 edges for the vibrating glass. The channel is two mirrored halves, whose backs are capped with hydrogen and face each other across a gap.", "check_against_measurements": {"summary": "Barriers for holes were compared with 18 photoemission values from three groups, mostly of simple oxides on GaN. A change of insulator within one group's values was 0.63 eV off, against 1.03 eV for predicting no change, but among the metal oxides alone it was hardly better than predicting no change. Barriers for electrons failed the same check (1.6 eV off, no better than no change), and oxynitrides, the interface's own dipole and the other properties are unchecked.", "properties": {"barrier for holes": {"bar": "missed, with an error in a change of 0.63 eV, where 0.5 was allowed and predicting no change gives 1.03", "least_change_taken_as_resolved": "0.65 eV"}}, "failed": {"barrier for electrons": "an error in a change of 1.63 eV, against a bar of 0.50 and 1.60 for predicting no change"}}, "known_limit": "Against 12 measured cases on GaN and SiC, ten of this method's conduction edges were within about 0.8 eV, as often high as low. MgO's was about 3 eV too low, and that of an oxide of Al and Ti 1.5 eV too high. So a change in the barrier for electrons between insulators was no better than predicting none.", "caveats": ["By our own rule, a cell is partly crystallised if its cations' strongest Bragg peak is over half a perfect crystal's. Glassy ones have 0.15 to 0.4 of it, and some lie between.", "The hybrid's gaps of these glasses can miss those of real films by about 2 eV either way. Silica's is 9.9 eV against a measured 8.9 (Afanas'ev and Stesmans, 2000), and MgO's barriers on GaN are 2.3 eV for holes and 0.1 for electrons, against a measured 1.2 and 2.8 (Supardan and colleagues, 2019)."], "quench_ps": 13.8, "partly_crystallised": false, "strongest_bragg_peak_of_the_cations": 0.43, "barriers_ev": {"electrons": -0.046, "holes": 2.342}, "r2scan_gap_at_one_k_point_ev": 2.134, "largest_force_left_ev_angstrom": 0.046, "structure_from_learned_potential": {"lattice_angstrom": [[9.228, 5.328, 0.0], [-9.228, 5.328, 0.0], [0.0, 0.0, 45.676]], "sites_fractional": [["Si", 0.9983, 0.4993, 0.6005], ["Si", 0.1672, 0.8336, 0.6012], ["Si", 0.0014, 0.0011, 0.5986], ["Si", 0.1634, 0.3312, 0.6], ["Si", 0.3307, 0.6644, 0.5993], ["Si", 0.333, 0.1694, 0.5998], ["Si", 0.4988, 0.4993, 0.5996], ["Si", 0.6664, 0.8347, 0.5991], ["Si", 0.4994, 0.9988, 0.6006], ["Si", 0.6644, 0.3332, 0.6], ["Si", 0.8319, 0.6672, 0.6005], ["Si", 0.8309, 0.1651, 0.6002], ["C", 0.1643, 0.6662, 0.5864], ["C", 0.3335, 0.001, 0.5871], ["C", 0.1666, 0.167, 0.5856], ["C", 0.331, 0.4972, 0.5863], ["C", 0.4993, 0.8331, 0.586], ["C", 0.4997, 0.3336, 0.5859], ["C", 0.6657, 0.6674, 0.5862], ["C", 0.8334, 0.0006, 0.5859], ["C", 0.6656, 0.1665, 0.5867], ["C", 0.8318, 0.5001, 0.5867], ["C", 1.0, 0.8329, 0.5868], ["C", 0.9975, 0.3321, 0.5865], ["Si", 0.1659, 0.6666, 0.5451], ["Si", 0.3333, 0.0001, 0.5453], ["Si", 0.1668, 0.1669, 0.5446], ["Si", 0.3328, 0.4993, 0.545], ["Si", 0.4998, 0.8334, 0.5448], ["Si", 0.5, 0.3333, 0.5448], ["Si", 0.6665, 0.6667, 0.5449], ["Si", 0.8333, 0.0003, 0.5446], ["Si", 0.6665, 0.1667, 0.5451], ["Si", 0.8331, 0.5001, 0.5452], ["Si", 0.0001, 0.8329, 0.5451], ["Si", 0.9994, 0.3331, 0.5451], ["C", 0.1667, 0.5, 0.5312], ["C", 0.3333, 0.8333, 0.5312], ["C", 0.1667, 1.0, 0.5312], ["C", 0.3333, 0.3333, 0.5312], ["C", 0.5, 0.6667, 0.5312], ["C", 0.5, 0.1667, 0.5312], ["C", 0.6667, 0.5, 0.5312], ["C", 0.8333, 0.8333, 0.5312], ["C", 0.6667, 1.0, 0.5312], ["C", 0.8333, 0.3333, 0.5312], ["C", 0.0, 0.6667, 0.5312], ["C", 0.0, 0.1667, 0.5312], ["Si", 0.1667, 0.5, 0.4897], ["Si", 0.3333, 0.8333, 0.4897], ["Si", 0.1667, 1.0, 0.4897], ["Si", 0.3333, 0.3333, 0.4897], ["Si", 0.5, 0.6667, 0.4897], ["Si", 0.5, 0.1667, 0.4897], ["Si", 0.6667, 0.5, 0.4897], ["Si", 0.8333, 0.8333, 0.4897], ["Si", 0.6667, 1.0, 0.4897], ["Si", 0.8333, 0.3333, 0.4897], ["Si", 0.0, 0.6667, 0.4897], ["Si", 0.0, 0.1667, 0.4897], ["C", 0.1667, 0.6667, 0.4759], ["C", 0.3333, 0.0, 0.4759], ["C", 0.1667, 0.1667, 0.4759], ["C", 0.3333, 0.5, 0.4759], ["C", 0.5, 0.8333, 0.4759], ["C", 0.5, 0.3333, 0.4759], ["C", 0.6667, 0.6667, 0.4759], ["C", 0.8333, 0.0, 0.4759], ["C", 0.6667, 0.1667, 0.4759], ["C", 0.8333, 0.5, 0.4759], ["C", 0.0, 0.8333, 0.4759], ["C", 0.0, 0.3333, 0.4759], ["Si", 0.1667, 0.6667, 0.4346], ["Si", 0.3333, 0.0, 0.4346], ["Si", 0.1667, 0.1667, 0.4346], ["Si", 0.3333, 0.5, 0.4346], ["Si", 0.5, 0.8333, 0.4346], ["Si", 0.5, 0.3333, 0.4346], ["Si", 0.6667, 0.6667, 0.4346], ["Si", 0.8333, 0.0, 0.4346], ["Si", 0.6667, 0.1667, 0.4346], ["Si", 0.8333, 0.5, 0.4346], ["Si", 0.0, 0.8333, 0.4346], ["Si", 0.0, 0.3333, 0.4346], ["C", 1.0, 0.5, 0.4209], ["C", 0.1667, 0.8333, 0.4209], ["C", 0.0, 0.0, 0.4209], ["C", 0.1667, 0.3333, 0.4209], ["C", 0.3333, 0.6667, 0.4209], ["C", 0.3333, 0.1667, 0.4209], ["C", 0.5, 0.5, 0.4209], ["C", 0.6667, 0.8333, 0.4209], ["C", 0.5, 1.0, 0.4209], ["C", 0.6667, 0.3333, 0.4209], ["C", 0.8333, 0.6667, 0.4209], ["C", 0.8333, 0.1667, 0.4209], ["Si", 1.0, 0.5, 0.3795], ["Si", 0.1667, 0.8333, 0.3795], ["Si", 0.0, 0.0, 0.3795], ["Si", 0.1667, 0.3333, 0.3795], ["Si", 0.3333, 0.6667, 0.3795], ["Si", 0.3333, 0.1667, 0.3795], ["Si", 0.5, 0.5, 0.3795], ["Si", 0.6667, 0.8333, 0.3795], ["Si", 0.5, 1.0, 0.3795], ["Si", 0.6667, 0.3333, 0.3795], ["Si", 0.8333, 0.6667, 0.3795], ["Si", 0.8333, 0.1667, 0.3795], ["C", 0.1667, 0.6667, 0.3657], ["C", 0.3333, 0.0, 0.3657], ["C", 0.1667, 0.1667, 0.3657], ["C", 0.3333, 0.5, 0.3657], ["C", 0.5, 0.8333, 0.3657], ["C", 0.5, 0.3333, 0.3657], ["C", 0.6667, 0.6667, 0.3657], ["C", 0.8333, 0.0, 0.3657], ["C", 0.6667, 0.1667, 0.3657], ["C", 0.8333, 0.5, 0.3657], ["C", 0.0, 0.8333, 0.3657], ["C", 0.0, 0.3333, 0.3657], ["H", 0.1667, 0.6667, 0.3422], ["H", 0.3333, 0.0, 0.3422], ["H", 0.1667, 0.1667, 0.3422], ["H", 0.3333, 0.5, 0.3422], ["H", 0.5, 0.8333, 0.3422], ["H", 0.5, 0.3333, 0.3422], ["H", 0.6667, 0.6667, 0.3422], ["H", 0.8333, 0.0, 0.3422], ["H", 0.6667, 0.1667, 0.3422], ["H", 0.8333, 0.5, 0.3422], ["H", 0.0, 0.8333, 0.3422], ["H", 0.0, 0.3333, 0.3422], ["Si", 0.9976, 0.5008, 0.9991], ["Si", 0.1618, 0.835, 0.9998], ["Si", 0.0002, 0.0039, 0.9979], ["Si", 0.1651, 0.3386, 0.9984], ["Si", 0.3314, 0.671, 0.9995], ["Si", 0.3288, 0.1714, 0.9982], ["Si", 0.4994, 0.505, 0.0004], ["Si", 0.6661, 0.8401, 0.0011], ["Si", 0.4951, 0.0021, 0.001], ["Si", 0.6639, 0.3354, 0.9998], ["Si", 0.8315, 0.6698, 0.0003], ["Si", 0.8277, 0.1651, 0.9985], ["C", 0.1638, 0.6687, 0.0135], ["C", 0.3286, 0.0036, 0.013], ["C", 0.1646, 0.1716, 0.0128], ["C", 0.3318, 0.5036, 0.0132], ["C", 0.4978, 0.8361, 0.0142], ["C", 0.4968, 0.3361, 0.0131], ["C", 0.6655, 0.6708, 0.0137], ["C", 0.834, 0.0033, 0.0135], ["C", 0.6638, 0.1683, 0.0137], ["C", 0.8322, 0.5027, 0.0133], ["C", 0.9976, 0.836, 0.0135], ["C", 0.9964, 0.3336, 0.0123], ["Si", 0.1661, 0.667, 0.0549], ["Si", 0.3323, 0.0009, 0.0548], ["Si", 0.1662, 0.1677, 0.0544], ["Si", 0.3328, 0.5004, 0.0548], ["Si", 0.4996, 0.8336, 0.0553], ["Si", 0.4989, 0.3334, 0.0548], ["Si", 0.6666, 0.6674, 0.0553], ["Si", 0.834, 0.001, 0.0548], ["Si", 0.6665, 0.1669, 0.0549], ["Si", 0.8336, 0.5005, 0.0549], ["Si", 0.9997, 0.8339, 0.0549], ["Si", 0.9994, 0.333, 0.0544], ["C", 0.1667, 0.5, 0.0688], ["C", 0.3333, 0.8333, 0.0688], ["C", 0.1667, 1.0, 0.0688], ["C", 0.3333, 0.3333, 0.0688], ["C", 0.5, 0.6667, 0.0688], ["C", 0.5, 0.1667, 0.0688], ["C", 0.6667, 0.5, 0.0688], ["C", 0.8333, 0.8333, 0.0688], ["C", 0.6667, 1.0, 0.0688], ["C", 0.8333, 0.3333, 0.0688], ["C", 0.0, 0.6667, 0.0688], ["C", 0.0, 0.1667, 0.0688], ["Si", 0.1667, 0.5, 0.1102], ["Si", 0.3333, 0.8333, 0.1102], ["Si", 0.1667, 1.0, 0.1102], ["Si", 0.3333, 0.3333, 0.1102], ["Si", 0.5, 0.6667, 0.1102], ["Si", 0.5, 0.1667, 0.1102], ["Si", 0.6667, 0.5, 0.1102], ["Si", 0.8333, 0.8333, 0.1102], ["Si", 0.6667, 1.0, 0.1102], ["Si", 0.8333, 0.3333, 0.1102], ["Si", 0.0, 0.6667, 0.1102], ["Si", 0.0, 0.1667, 0.1102], ["C", 0.1667, 0.6667, 0.1241], ["C", 0.3333, 0.0, 0.1241], ["C", 0.1667, 0.1667, 0.1241], ["C", 0.3333, 0.5, 0.1241], ["C", 0.5, 0.8333, 0.1241], ["C", 0.5, 0.3333, 0.1241], ["C", 0.6667, 0.6667, 0.1241], ["C", 0.8333, 0.0, 0.1241], ["C", 0.6667, 0.1667, 0.1241], ["C", 0.8333, 0.5, 0.1241], ["C", 0.0, 0.8333, 0.1241], ["C", 0.0, 0.3333, 0.1241], ["Si", 0.1667, 0.6667, 0.1654], ["Si", 0.3333, 0.0, 0.1654], ["Si", 0.1667, 0.1667, 0.1654], ["Si", 0.3333, 0.5, 0.1654], ["Si", 0.5, 0.8333, 0.1654], ["Si", 0.5, 0.3333, 0.1654], ["Si", 0.6667, 0.6667, 0.1654], ["Si", 0.8333, 0.0, 0.1654], ["Si", 0.6667, 0.1667, 0.1654], ["Si", 0.8333, 0.5, 0.1654], ["Si", 0.0, 0.8333, 0.1654], ["Si", 0.0, 0.3333, 0.1654], ["C", 1.0, 0.5, 0.179], ["C", 0.1667, 0.8333, 0.179], ["C", 0.0, 0.0, 0.179], ["C", 0.1667, 0.3333, 0.179], ["C", 0.3333, 0.6667, 0.179], ["C", 0.3333, 0.1667, 0.179], ["C", 0.5, 0.5, 0.179], ["C", 0.6667, 0.8333, 0.179], ["C", 0.5, 1.0, 0.179], ["C", 0.6667, 0.3333, 0.179], ["C", 0.8333, 0.6667, 0.179], ["C", 0.8333, 0.1667, 0.179], ["Si", 1.0, 0.5, 0.2205], ["Si", 0.1667, 0.8333, 0.2205], ["Si", 0.0, 0.0, 0.2205], ["Si", 0.1667, 0.3333, 0.2205], ["Si", 0.3333, 0.6667, 0.2205], ["Si", 0.3333, 0.1667, 0.2205], ["Si", 0.5, 0.5, 0.2205], ["Si", 0.6667, 0.8333, 0.2205], ["Si", 0.5, 1.0, 0.2205], ["Si", 0.6667, 0.3333, 0.2205], ["Si", 0.8333, 0.6667, 0.2205], ["Si", 0.8333, 0.1667, 0.2205], ["C", 0.1667, 0.6667, 0.2343], ["C", 0.3333, 0.0, 0.2343], ["C", 0.1667, 0.1667, 0.2343], ["C", 0.3333, 0.5, 0.2343], ["C", 0.5, 0.8333, 0.2343], ["C", 0.5, 0.3333, 0.2343], ["C", 0.6667, 0.6667, 0.2343], ["C", 0.8333, 0.0, 0.2343], ["C", 0.6667, 0.1667, 0.2343], ["C", 0.8333, 0.5, 0.2343], ["C", 0.0, 0.8333, 0.2343], ["C", 0.0, 0.3333, 0.2343], ["H", 0.1667, 0.6667, 0.2577], ["H", 0.3333, 0.0, 0.2577], ["H", 0.1667, 0.1667, 0.2577], ["H", 0.3333, 0.5, 0.2577], ["H", 0.5, 0.8333, 0.2577], ["H", 0.5, 0.3333, 0.2577], ["H", 0.6667, 0.6667, 0.2577], ["H", 0.8333, 0.0, 0.2577], ["H", 0.6667, 0.1667, 0.2577], ["H", 0.8333, 0.5, 0.2577], ["H", 0.0, 0.8333, 0.2577], ["H", 0.0, 0.3333, 0.2577], ["O", 0.8225, 0.1522, 0.637], ["Sc", 0.8301, 0.5086, 0.8261], ["O", 0.4231, 0.3629, 0.7391], ["O", 0.9889, 0.4894, 0.6363], ["O", 0.2866, 0.8255, 0.6963], ["O", 0.3013, 0.3618, 0.8558], ["O", 0.3204, 0.3228, 0.6845], ["Ga", 0.6476, 0.0148, 0.9434], ["O", 0.0895, 0.6436, 0.7521], ["Sc", 0.6436, 0.1675, 0.6673], ["O", 0.5637, 0.6557, 0.7384], ["O", 0.8234, 0.6711, 0.9638], ["Ga", 0.3774, 0.2574, 0.8764], ["O", 0.1272, 0.1103, 0.7386], ["O", 0.3256, 0.6753, 0.9638], ["O", 0.7885, 0.6444, 0.852], ["O", 0.646, 0.3604, 0.8044], ["Ga", 0.3213, 0.8262, 0.9404], ["O", 0.3792, 0.8026, 0.8684], ["Sc", 0.4539, 0.6878, 0.8926], ["Sc", 0.6422, 0.843, 0.718], ["O", 0.3915, 0.0632, 0.7436], ["O", 0.148, 0.3179, 0.6359], ["Ga", 0.8107, 0.6806, 0.8916], ["O", 0.0225, 0.5807, 0.8053], ["Ga", 0.4453, 0.9596, 0.7208], ["Sc", 0.4672, 0.0001, 0.8875], ["O", 0.3193, 0.1786, 0.791], ["Sc", 0.6561, 0.6679, 0.663], ["O", 0.3145, 0.9724, 0.9164], ["O", 0.6538, 0.4997, 0.6812], ["Ga", 0.1406, 0.4843, 0.9359], ["O", 0.4962, 0.3582, 0.9077], ["O", 0.6673, 0.1543, 0.9116], ["O", 0.6784, 0.8447, 0.6357], ["O", 0.0059, 0.014, 0.6349], ["O", 0.6561, 0.8475, 0.7997], ["O", 0.8014, 0.343, 0.8513], ["O", 0.8082, 0.1774, 0.8007], ["O", 0.3192, 0.1798, 0.9621], ["Sc", 0.659, 0.3372, 0.9234], ["Sc", 0.3307, 0.1826, 0.7162], ["Ga", 0.1297, 0.6358, 0.7135], ["O", 0.0003, 0.5016, 0.963], ["O", 0.5069, 0.996, 0.6365], ["O", 0.8101, 0.1475, 0.963], ["Sc", 0.6838, 0.6905, 0.8201], ["O", 0.642, 0.0418, 0.8557], ["Ga", 0.4883, 0.3414, 0.6623], ["O", 0.139, 0.9054, 0.7819], ["O", 0.51, 0.5194, 0.9636], ["O", 0.2801, 0.5475, 0.753], ["O", 0.6559, 0.3295, 0.6364], ["O", 0.981, 0.0711, 0.7986], ["Ga", 0.1274, 0.0782, 0.7779], ["Sc", 0.9906, 0.6575, 0.9351], ["O", 0.0133, 0.0033, 0.9627], ["O", 0.4668, 0.9975, 0.8063], ["Sc", 0.8312, 0.2228, 0.8801], ["Ga", 0.3441, 0.5091, 0.8275], ["O", 0.1759, 0.8386, 0.6366], ["Ga", 0.9878, 0.233, 0.8188], ["O", 0.3006, 0.4878, 0.9098], ["Sc", 0.8376, 0.5121, 0.6651], ["O", 0.2097, 0.1885, 0.9031], ["O", 0.9956, 0.1589, 0.6821], ["O", 0.9812, 0.8178, 0.9103], ["O", 0.5034, 0.8681, 0.7464], ["Ga", 0.9706, 0.0317, 0.7137], ["O", 0.5076, 0.4995, 0.6355], ["Sc", 0.6219, 0.1837, 0.8283], ["O", 0.3352, 0.6732, 0.8071], ["Sc", 0.3489, 0.3542, 0.9373], ["O", 0.8246, 0.6681, 0.7931], ["O", 0.9907, 0.2071, 0.858], ["O", 0.8336, 0.3354, 0.6824], ["Sc", 0.0254, 0.3643, 0.6677], ["O", 0.5005, 0.6902, 0.6858], ["O", 0.0141, 0.3418, 0.907], ["Ga", 0.1614, 0.5542, 0.7841], ["O", 0.3304, 0.1892, 0.6356], ["O", 0.8222, 0.9921, 0.7421], ["O", 0.4912, 0.534, 0.7999], ["O", 0.3311, 0.6657, 0.6343], ["O", 0.4582, 0.1595, 0.86], ["Sc", 0.1453, 0.9999, 0.9316], ["O", 0.5139, 0.6695, 0.8494], ["Ga", 0.0039, 0.7104, 0.7801], ["Sc", 0.4712, 0.6989, 0.7713], ["O", 0.1539, 0.3983, 0.8072], ["O", 0.4834, 0.187, 0.686], ["O", 0.1695, 0.6607, 0.9196], ["O", 0.1443, 0.0185, 0.6868], ["O", 0.1791, 0.3597, 0.9621], ["Ga", 0.343, 0.0154, 0.7831], ["O", 0.486, 0.9893, 0.9651], ["O", 0.1573, 0.8334, 0.9633], ["O", 0.655, 0.694, 0.9078], ["O", 0.8193, 0.5247, 0.9091], ["O", 0.0047, 0.6723, 0.6897], ["Ga", 0.1474, 0.313, 0.8854], ["O", 0.6601, 0.3367, 0.9647], ["O", 0.5873, 0.9855, 0.6926], ["O", 0.5105, 0.8666, 0.9183], ["O", 0.666, 0.8431, 0.9645], ["O", 0.1698, 0.5051, 0.6965], ["Ga", 0.1704, 0.1754, 0.6594], ["Sc", 0.3717, 0.5052, 0.7173], ["Ga", 0.7965, 0.0179, 0.7816], ["O", 0.8132, 0.8792, 0.688], ["Ga", 0.8487, 0.0052, 0.6556], ["O", 0.8255, 0.6656, 0.6364], ["Sc", 0.4935, 0.3698, 0.7798], ["Ga", 0.6713, 0.6888, 0.9476], ["Sc", 0.4923, 0.8501, 0.8327], ["Sc", 0.4295, 0.81, 0.6636], ["Ga", 0.1367, 0.8522, 0.6744]]}, "structure_after_r2scan": {"lattice_angstrom": [[9.228, 5.328, 0.0], [-9.228, 5.328, 0.0], [0.0, 0.0, 45.676]], "sites_fractional": [["Si", 0.9998, 0.4988, 0.6008], ["Si", 0.168, 0.833, 0.6012], ["Si", 0.0029, 0.0005, 0.5987], ["Si", 0.1651, 0.3308, 0.6002], ["Si", 0.3314, 0.6639, 0.5996], ["Si", 0.334, 0.1684, 0.5997], ["Si", 0.4995, 0.4983, 0.5998], ["Si", 0.6668, 0.834, 0.5994], ["Si", 0.5003, 0.9983, 0.6007], ["Si", 0.6656, 0.3325, 0.6001], ["Si", 0.8338, 0.6666, 0.6006], ["Si", 0.8326, 0.1644, 0.6004], ["C", 0.1653, 0.6657, 0.5866], ["C", 0.3343, 0.0005, 0.5872], ["C", 0.1677, 0.1666, 0.5857], ["C", 0.3322, 0.4972, 0.5865], ["C", 0.4998, 0.8325, 0.5862], ["C", 0.5007, 0.3329, 0.586], ["C", 0.6667, 0.6669, 0.5867], ["C", 0.8343, 0.9998, 0.5862], ["C", 0.667, 0.166, 0.587], ["C", 0.8331, 0.4995, 0.5869], ["C", 0.0009, 0.8325, 0.5868], ["C", 0.9989, 0.3317, 0.5869], ["Si", 0.1661, 0.6664, 0.5452], ["Si", 0.3335, 0.9999, 0.5454], ["Si", 0.167, 0.1668, 0.5446], ["Si", 0.3329, 0.4992, 0.5451], ["Si", 0.4999, 0.8332, 0.5449], ["Si", 0.5001, 0.3332, 0.5448], ["Si", 0.6666, 0.6667, 0.545], ["Si", 0.8334, 0.0001, 0.5447], ["Si", 0.6668, 0.1666, 0.5452], ["Si", 0.8333, 0.4999, 0.5452], ["Si", 0.0002, 0.8328, 0.5451], ["Si", 0.9997, 0.333, 0.5452], ["C", 0.1667, 0.5, 0.5312], ["C", 0.3333, 0.8333, 0.5312], ["C", 0.1667, 1.0, 0.5312], ["C", 0.3333, 0.3333, 0.5312], ["C", 0.5, 0.6667, 0.5312], ["C", 0.5, 0.1667, 0.5312], ["C", 0.6667, 0.5, 0.5312], ["C", 0.8333, 0.8333, 0.5312], ["C", 0.6667, 1.0, 0.5312], ["C", 0.8333, 0.3333, 0.5312], ["C", 0.0, 0.6667, 0.5312], ["C", 0.0, 0.1667, 0.5312], ["Si", 0.1667, 0.5, 0.4897], ["Si", 0.3333, 0.8333, 0.4897], ["Si", 0.1667, 1.0, 0.4897], ["Si", 0.3333, 0.3333, 0.4897], ["Si", 0.5, 0.6667, 0.4897], ["Si", 0.5, 0.1667, 0.4897], ["Si", 0.6667, 0.5, 0.4897], ["Si", 0.8333, 0.8333, 0.4897], ["Si", 0.6667, 1.0, 0.4897], ["Si", 0.8333, 0.3333, 0.4897], ["Si", 0.0, 0.6667, 0.4897], ["Si", 0.0, 0.1667, 0.4897], ["C", 0.1667, 0.6667, 0.4759], ["C", 0.3333, 0.0, 0.4759], ["C", 0.1667, 0.1667, 0.4759], ["C", 0.3333, 0.5, 0.4759], ["C", 0.5, 0.8333, 0.4759], ["C", 0.5, 0.3333, 0.4759], ["C", 0.6667, 0.6667, 0.4759], ["C", 0.8333, 0.0, 0.4759], ["C", 0.6667, 0.1667, 0.4759], ["C", 0.8333, 0.5, 0.4759], ["C", 0.0, 0.8333, 0.4759], ["C", 0.0, 0.3333, 0.4759], ["Si", 0.1667, 0.6667, 0.4346], ["Si", 0.3333, 0.0, 0.4346], ["Si", 0.1667, 0.1667, 0.4346], ["Si", 0.3333, 0.5, 0.4346], ["Si", 0.5, 0.8333, 0.4346], ["Si", 0.5, 0.3333, 0.4346], ["Si", 0.6667, 0.6667, 0.4346], ["Si", 0.8333, 0.0, 0.4346], ["Si", 0.6667, 0.1667, 0.4346], ["Si", 0.8333, 0.5, 0.4346], ["Si", 0.0, 0.8333, 0.4346], ["Si", 0.0, 0.3333, 0.4346], ["C", 1.0, 0.5, 0.4209], ["C", 0.1667, 0.8333, 0.4209], ["C", 0.0, 0.0, 0.4209], ["C", 0.1667, 0.3333, 0.4209], ["C", 0.3333, 0.6667, 0.4209], ["C", 0.3333, 0.1667, 0.4209], ["C", 0.5, 0.5, 0.4209], ["C", 0.6667, 0.8333, 0.4209], ["C", 0.5, 1.0, 0.4209], ["C", 0.6667, 0.3333, 0.4209], ["C", 0.8333, 0.6667, 0.4209], ["C", 0.8333, 0.1667, 0.4209], ["Si", 1.0, 0.5, 0.3795], ["Si", 0.1667, 0.8333, 0.3795], ["Si", 0.0, 0.0, 0.3795], ["Si", 0.1667, 0.3333, 0.3795], ["Si", 0.3333, 0.6667, 0.3795], ["Si", 0.3333, 0.1667, 0.3795], ["Si", 0.5, 0.5, 0.3795], ["Si", 0.6667, 0.8333, 0.3795], ["Si", 0.5, 1.0, 0.3795], ["Si", 0.6667, 0.3333, 0.3795], ["Si", 0.8333, 0.6667, 0.3795], ["Si", 0.8333, 0.1667, 0.3795], ["C", 0.1667, 0.6667, 0.3657], ["C", 0.3333, 0.0, 0.3657], ["C", 0.1667, 0.1667, 0.3657], ["C", 0.3333, 0.5, 0.3657], ["C", 0.5, 0.8333, 0.3657], ["C", 0.5, 0.3333, 0.3657], ["C", 0.6667, 0.6667, 0.3657], ["C", 0.8333, 0.0, 0.3657], ["C", 0.6667, 0.1667, 0.3657], ["C", 0.8333, 0.5, 0.3657], ["C", 0.0, 0.8333, 0.3657], ["C", 0.0, 0.3333, 0.3657], ["H", 0.1667, 0.6667, 0.3422], ["H", 0.3333, 0.0, 0.3422], ["H", 0.1667, 0.1667, 0.3422], ["H", 0.3333, 0.5, 0.3422], ["H", 0.5, 0.8333, 0.3422], ["H", 0.5, 0.3333, 0.3422], ["H", 0.6667, 0.6667, 0.3422], ["H", 0.8333, 0.0, 0.3422], ["H", 0.6667, 0.1667, 0.3422], ["H", 0.8333, 0.5, 0.3422], ["H", 0.0, 0.8333, 0.3422], ["H", 0.0, 0.3333, 0.3422], ["Si", 0.9995, 0.4977, 0.9993], ["Si", 0.1641, 0.8323, 1.0], ["Si", 0.0021, 0.0007, 0.998], ["Si", 0.1672, 0.3357, 0.9987], ["Si", 0.333, 0.668, 0.9999], ["Si", 0.3305, 0.1681, 0.9987], ["Si", 0.5011, 0.5025, 0.0008], ["Si", 0.6679, 0.8367, 0.0013], ["Si", 0.4973, 0.9992, 0.001], ["Si", 0.6653, 0.3326, 0.0], ["Si", 0.8339, 0.6668, 0.0007], ["Si", 0.8293, 0.1623, 0.9988], ["C", 0.1654, 0.6662, 0.0136], ["C", 0.3307, 0.0009, 0.0129], ["C", 0.1659, 0.1689, 0.0129], ["C", 0.3335, 0.5012, 0.0134], ["C", 0.4998, 0.8337, 0.0142], ["C", 0.4983, 0.3337, 0.0132], ["C", 0.6673, 0.6683, 0.0138], ["C", 0.8356, 0.0006, 0.0135], ["C", 0.6651, 0.166, 0.0137], ["C", 0.8337, 0.4998, 0.0133], ["C", 0.9995, 0.8335, 0.0135], ["C", 0.9983, 0.3309, 0.0123], ["Si", 0.1662, 0.6665, 0.0549], ["Si", 0.3326, 0.0003, 0.0548], ["Si", 0.1663, 0.1671, 0.0544], ["Si", 0.3331, 0.4999, 0.0549], ["Si", 0.4999, 0.8332, 0.0553], ["Si", 0.4991, 0.3329, 0.0548], ["Si", 0.6669, 0.667, 0.0553], ["Si", 0.8344, 0.0004, 0.0548], ["Si", 0.6665, 0.1664, 0.0549], ["Si", 0.8338, 0.5, 0.0549], ["Si", 0.0, 0.8334, 0.0549], ["Si", 0.9996, 0.3324, 0.0544], ["C", 0.1667, 0.5, 0.0688], ["C", 0.3333, 0.8333, 0.0688], ["C", 0.1667, 1.0, 0.0688], ["C", 0.3333, 0.3333, 0.0688], ["C", 0.5, 0.6667, 0.0688], ["C", 0.5, 0.1667, 0.0688], ["C", 0.6667, 0.5, 0.0688], ["C", 0.8333, 0.8333, 0.0688], ["C", 0.6667, 1.0, 0.0688], ["C", 0.8333, 0.3333, 0.0688], ["C", 0.0, 0.6667, 0.0688], ["C", 0.0, 0.1667, 0.0688], ["Si", 0.1667, 0.5, 0.1102], ["Si", 0.3333, 0.8333, 0.1102], ["Si", 0.1667, 1.0, 0.1102], ["Si", 0.3333, 0.3333, 0.1102], ["Si", 0.5, 0.6667, 0.1102], ["Si", 0.5, 0.1667, 0.1102], ["Si", 0.6667, 0.5, 0.1102], ["Si", 0.8333, 0.8333, 0.1102], ["Si", 0.6667, 1.0, 0.1102], ["Si", 0.8333, 0.3333, 0.1102], ["Si", 0.0, 0.6667, 0.1102], ["Si", 0.0, 0.1667, 0.1102], ["C", 0.1667, 0.6667, 0.1241], ["C", 0.3333, 0.0, 0.1241], ["C", 0.1667, 0.1667, 0.1241], ["C", 0.3333, 0.5, 0.1241], ["C", 0.5, 0.8333, 0.1241], ["C", 0.5, 0.3333, 0.1241], ["C", 0.6667, 0.6667, 0.1241], ["C", 0.8333, 0.0, 0.1241], ["C", 0.6667, 0.1667, 0.1241], ["C", 0.8333, 0.5, 0.1241], ["C", 0.0, 0.8333, 0.1241], ["C", 0.0, 0.3333, 0.1241], ["Si", 0.1667, 0.6667, 0.1654], ["Si", 0.3333, 0.0, 0.1654], ["Si", 0.1667, 0.1667, 0.1654], ["Si", 0.3333, 0.5, 0.1654], ["Si", 0.5, 0.8333, 0.1654], ["Si", 0.5, 0.3333, 0.1654], ["Si", 0.6667, 0.6667, 0.1654], ["Si", 0.8333, 0.0, 0.1654], ["Si", 0.6667, 0.1667, 0.1654], ["Si", 0.8333, 0.5, 0.1654], ["Si", 0.0, 0.8333, 0.1654], ["Si", 0.0, 0.3333, 0.1654], ["C", 1.0, 0.5, 0.179], ["C", 0.1667, 0.8333, 0.179], ["C", 0.0, 0.0, 0.179], ["C", 0.1667, 0.3333, 0.179], ["C", 0.3333, 0.6667, 0.179], ["C", 0.3333, 0.1667, 0.179], ["C", 0.5, 0.5, 0.179], ["C", 0.6667, 0.8333, 0.179], ["C", 0.5, 1.0, 0.179], ["C", 0.6667, 0.3333, 0.179], ["C", 0.8333, 0.6667, 0.179], ["C", 0.8333, 0.1667, 0.179], ["Si", 1.0, 0.5, 0.2205], ["Si", 0.1667, 0.8333, 0.2205], ["Si", 0.0, 0.0, 0.2205], ["Si", 0.1667, 0.3333, 0.2205], ["Si", 0.3333, 0.6667, 0.2205], ["Si", 0.3333, 0.1667, 0.2205], ["Si", 0.5, 0.5, 0.2205], ["Si", 0.6667, 0.8333, 0.2205], ["Si", 0.5, 1.0, 0.2205], ["Si", 0.6667, 0.3333, 0.2205], ["Si", 0.8333, 0.6667, 0.2205], ["Si", 0.8333, 0.1667, 0.2205], ["C", 0.1667, 0.6667, 0.2343], ["C", 0.3333, 0.0, 0.2343], ["C", 0.1667, 0.1667, 0.2343], ["C", 0.3333, 0.5, 0.2343], ["C", 0.5, 0.8333, 0.2343], ["C", 0.5, 0.3333, 0.2343], ["C", 0.6667, 0.6667, 0.2343], ["C", 0.8333, 0.0, 0.2343], ["C", 0.6667, 0.1667, 0.2343], ["C", 0.8333, 0.5, 0.2343], ["C", 0.0, 0.8333, 0.2343], ["C", 0.0, 0.3333, 0.2343], ["H", 0.1667, 0.6667, 0.2577], ["H", 0.3333, 0.0, 0.2577], ["H", 0.1667, 0.1667, 0.2577], ["H", 0.3333, 0.5, 0.2577], ["H", 0.5, 0.8333, 0.2577], ["H", 0.5, 0.3333, 0.2577], ["H", 0.6667, 0.6667, 0.2577], ["H", 0.8333, 0.0, 0.2577], ["H", 0.6667, 0.1667, 0.2577], ["H", 0.8333, 0.5, 0.2577], ["H", 0.0, 0.8333, 0.2577], ["H", 0.0, 0.3333, 0.2577], ["O", 0.8268, 0.1511, 0.6375], ["Sc", 0.8462, 0.5006, 0.8263], ["O", 0.4324, 0.3533, 0.739], ["O", 0.9912, 0.4879, 0.6367], ["O", 0.2978, 0.8206, 0.6957], ["O", 0.3153, 0.3579, 0.8565], ["O", 0.3264, 0.3163, 0.6848], ["Ga", 0.6523, 0.0063, 0.9439], ["O", 0.1073, 0.6371, 0.7521], ["Sc", 0.651, 0.165, 0.6667], ["O", 0.5797, 0.648, 0.7384], ["O", 0.8277, 0.666, 0.9641], ["Ga", 0.3892, 0.2516, 0.8773], ["O", 0.1378, 0.0976, 0.739], ["O", 0.3286, 0.6705, 0.9642], ["O", 0.8011, 0.6358, 0.8522], ["O", 0.6615, 0.3533, 0.8045], ["Ga", 0.327, 0.8199, 0.9404], ["O", 0.3937, 0.7952, 0.8678], ["Sc", 0.4666, 0.6809, 0.8924], ["Sc", 0.6543, 0.8352, 0.718], ["O", 0.4044, 0.0553, 0.743], ["O", 0.1522, 0.3163, 0.6362], ["Ga", 0.8201, 0.6737, 0.8918], ["O", 0.0383, 0.569, 0.8053], ["Ga", 0.4572, 0.9506, 0.7205], ["Sc", 0.4755, 0.9912, 0.8875], ["O", 0.3355, 0.1698, 0.7908], ["Sc", 0.6618, 0.6633, 0.6622], ["O", 0.3219, 0.9657, 0.9161], ["O", 0.6577, 0.4967, 0.6816], ["Ga", 0.1473, 0.4797, 0.9361], ["O", 0.5053, 0.3515, 0.9087], ["O", 0.6754, 0.1458, 0.9115], ["O", 0.6764, 0.8432, 0.6363], ["O", 0.0088, 0.0127, 0.635], ["O", 0.6713, 0.8388, 0.7994], ["O", 0.8113, 0.3352, 0.852], ["O", 0.8238, 0.1676, 0.8011], ["O", 0.3224, 0.1744, 0.9625], ["Sc", 0.6681, 0.329, 0.9237], ["Sc", 0.3397, 0.1739, 0.7157], ["Ga", 0.1414, 0.6314, 0.713], ["O", 0.0038, 0.4971, 0.9632], ["O", 0.51, 0.9948, 0.6367], ["O", 0.8119, 0.1436, 0.9634], ["Sc", 0.6999, 0.6821, 0.8199], ["O", 0.6546, 0.0345, 0.8559], ["Ga", 0.4944, 0.3372, 0.6616], ["O", 0.1548, 0.8951, 0.7827], ["O", 0.5131, 0.5156, 0.9638], ["O", 0.2955, 0.5363, 0.7533], ["O", 0.6583, 0.3283, 0.6366], ["O", 0.996, 0.0599, 0.7991], ["Ga", 0.1423, 0.0668, 0.7782], ["Sc", 0.9964, 0.6525, 0.9357], ["O", 0.0166, 0.9976, 0.9628], ["O", 0.4815, 0.9901, 0.8063], ["Sc", 0.8402, 0.2121, 0.8801], ["Ga", 0.3609, 0.5009, 0.8275], ["O", 0.1746, 0.8359, 0.6365], ["Ga", 0.0031, 0.2225, 0.819], ["O", 0.31, 0.484, 0.91], ["Sc", 0.8439, 0.5109, 0.6656], ["O", 0.2196, 0.1834, 0.9032], ["O", 0.0023, 0.1554, 0.6826], ["O", 0.9891, 0.8126, 0.9104], ["O", 0.5136, 0.8578, 0.7462], ["Ga", 0.9836, 0.0251, 0.7131], ["O", 0.5092, 0.4967, 0.6357], ["Sc", 0.6333, 0.1767, 0.8286], ["O", 0.3506, 0.6624, 0.8072], ["Sc", 0.3558, 0.3489, 0.938], ["O", 0.8425, 0.6597, 0.7935], ["O", 0.0027, 0.1987, 0.8583], ["O", 0.8386, 0.3337, 0.6826], ["Sc", 0.0296, 0.3608, 0.6675], ["O", 0.5086, 0.6851, 0.6864], ["O", 0.0234, 0.3353, 0.907], ["Ga", 0.1773, 0.5425, 0.7842], ["O", 0.3337, 0.1867, 0.6358], ["O", 0.8355, 0.9824, 0.7421], ["O", 0.507, 0.5233, 0.8], ["O", 0.333, 0.664, 0.6348], ["O", 0.4717, 0.1551, 0.8607], ["Sc", 0.1516, 0.9944, 0.9325], ["O", 0.5309, 0.663, 0.8492], ["Ga", 0.0207, 0.6994, 0.7801], ["Sc", 0.4864, 0.6889, 0.7711], ["O", 0.1692, 0.3881, 0.8075], ["O", 0.4928, 0.1852, 0.6858], ["O", 0.1739, 0.6546, 0.9197], ["O", 0.1505, 0.0135, 0.6869], ["O", 0.1844, 0.3554, 0.9623], ["Ga", 0.3585, 0.0061, 0.7825], ["O", 0.4899, 0.9844, 0.9649], ["O", 0.1618, 0.8298, 0.9633], ["O", 0.6648, 0.6886, 0.9081], ["O", 0.8265, 0.5182, 0.9096], ["O", 0.0133, 0.6691, 0.6907], ["Ga", 0.1585, 0.3084, 0.8856], ["O", 0.6616, 0.3326, 0.9648], ["O", 0.6008, 0.9836, 0.6926], ["O", 0.5164, 0.858, 0.9184], ["O", 0.6697, 0.8375, 0.9646], ["O", 0.175, 0.4957, 0.6969], ["Ga", 0.1752, 0.1727, 0.6591], ["Sc", 0.3844, 0.4972, 0.7168], ["Ga", 0.813, 0.0098, 0.7815], ["O", 0.8217, 0.8747, 0.6875], ["Ga", 0.8531, 0.0033, 0.6558], ["O", 0.8293, 0.6637, 0.6367], ["Sc", 0.5092, 0.3611, 0.779], ["Ga", 0.6766, 0.6831, 0.9479], ["Sc", 0.5091, 0.8432, 0.8324], ["Sc", 0.4462, 0.8087, 0.6628], ["Ga", 0.1458, 0.8475, 0.6746]]}, "definitions": "The barrier for holes is the channel's valence edge less the insulator's, and that for electrons is the insulator's conduction edge less the channel's. By our own rule, the glass's valence edge passes over one filled level for every 20 anions, which in oxides usually puts it 0.2 to 0.7 eV under the highest, and with nitrogen can put it further. Its conduction edge passes over up to as many empty levels that are spread over fewer than ten atoms.", "run_times": ["r²SCAN and HSE06 on the channel's crystal (8 atoms): 8 s on 16 vCPUs (Intel Xeon).", "melt, quench and vibrations of the glass with PET-MAD, 6 runs (115 atoms): 1,742 to 2,979 s each on 4 vCPUs (AMD EPYC, Intel Xeon).", "r²SCAN relaxation of the glass in the DFT code, 6 runs (115 atoms): 110 to 466 s each on 16 vCPUs (AMD EPYC, Intel Xeon).", "levels of the glass in the DFT code, once with HSE06 and twice with dielectric-dependent PBE0, 6 runs (115 atoms): 327 to 579 s each on 16 vCPUs (AMD EPYC).", "melt and quench of the insulator on the channel with PET-MAD, 10 runs (285 atoms): 1,479 to 2,262 s each on 16 vCPUs (AMD EPYC).", "r²SCAN relaxation of the stack in the DFT code, 10 runs (381 atoms): 180 to 506 s each on 16 vCPUs (AMD EPYC, Intel Xeon)."]}